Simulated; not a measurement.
{"formula": "ZnSnF4", "space_group": "P-1", "property": "Mössbauer parameters", "of": {"nucleus": "119Sn"}, "method": {"name": "r²SCAN", "program": "dft", "known_error": "In our tests its isomer shifts missed 27 measured ones by 0.12 mm/s on average, and its splittings were typically a quarter off, and too large for tin(II)."}, "notes": ["The parameters are for atoms at rest. Velocities are for the γ ray of 23.87 keV. The splitting has the sign of eQVzz, for the excited level's tabulated quadrupole moment Q of −132 mb (Stone, IAEA, INDC(NDS)-0833, 2021).", "The isomer shift is against CaSnO₃ or SnO₂, from the density at the nucleus by a straight line that is fitted to the measured shifts of 27 sites. How well it ranks similar crystals hasn't been tested.", "Spin–orbit coupling is left out, which can move the gradients at and beside Sn. In our tests it moved some heavy elements' by next to nothing, and Bi's in Bi₂Se₃ by over half.", "The remaining notes are on the crystal's structure and ground state.", "The gap of a halide in r²SCAN is typically 25 to 35% too narrow, by our tests."], "values": {"sites": {"Sn": {"isomer_shift_mm_per_s": 3.83, "quadrupole_splitting_mm_per_s": 1.61, "Vzz_1e21_V_per_m2": -19.2, "asymmetry": 0.27, "Vzz_axis": "at 24° to its shortest bond (to F)"}}}, "structure": {"cell": {"a": 5.021, "b": 5.444, "c": 6.663, "alpha": 72.8, "beta": 70.86, "gamma": 89.57}, "sites": [["Zn", "1a", 0, 0, 0], ["Zn", "1e", 0.5, 0.5, 0], ["Sn", "2i", 0.2309, 0.7327, 0.5659], ["F", "2i", 0.0203, 0.9731, 0.3089], ["F", "2i", 0.1816, 0.4533, 0.3058], ["F", "2i", 0.236, 0.3486, 0.88], ["F", "2i", 0.3481, 0.829, 0.8787]], "relaxed_in": "r²SCAN", "starting_structure": "a calculated one from the Alexandria database"}, "ground_state": {"method": "r²SCAN", "program": "dft", "energy_above_hull_meV_per_atom": 17, "magnetic_order": "none"}, "notes_on_the_results": {"notes": ["By Löwdin's projections, Sn's valence shell holds 1.80 s and 1.09 p electrons, of which the p orbital along the axis of Vzz holds 0.46 electrons, and the two across it 0.31 each on average. These counts move charge from anions to cations, so they compare only between sites with like neighbours, and to about 0.03 electron. In our tests an imbalance of under 0.2 electron followed the gradient poorly. In a few test crystals an s electron was worth about +3.6 mm/s of shift, and a p electron −0.4."]}, "run_times": {"this_property": ["r²SCAN single point with electric field gradients (12 atoms, 270 k-points): 8 s on 16 vCPUs (AMD EPYC).", "r²SCAN single point (12 atoms, 270 k-points): 12 s on 16 vCPUs (AMD EPYC).", "Together these used 5.3 vCPU-minutes."]}}